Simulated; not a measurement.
{"formula": "Sr2Mg15In2", "space_group": "R-3m", "property": "plasma frequency and Fermi velocity", "method": {"name": "r²SCAN", "program": "The DFT code and BoltzTraP2 26.3.1", "known_error": "In our tests on 28 metals, its plasma frequencies missed the measured ones by 13% in the median and were mostly too high, most of all in the magnets Fe and FeSn, at 1.7 and 2.6 times the measured."}, "notes": ["BoltzTraP2 interpolated the bands from 2891 irreducible k-points. The sums over the Fermi surface are at 300 K, without spin–orbit coupling. The plasma frequency is Drude's, unscreened. All electrons are taken to have one mean free path λ, which isn't calculated. Correlations that make electrons heavier are left out."], "structure": {"cell": {"a": 10.447, "c": 15.327}, "sites": [["Sr", "6c", 0, 0, 0.3328], ["Mg", "9d", 0.5, 0, 0.5], ["Mg", "18f", 0.2982, 0, 0], ["Mg", "18h", 0.1654, 0.8346, 0.4885], ["In", "6c", 0, 0, 0.0989]], "relaxed_in": "r²SCAN", "starting_structure": "a calculated one from the Alexandria database"}, "values": {"plasma_frequency_eV": 3.33, "rms_fermi_velocity_1e5_m_per_s": 5.71, "resistivity_times_mean_free_path_1e-16_ohm_m2": 27.3, "lowest_plasma_frequency_eV": 3.16, "highest_plasma_frequency_eV": 3.66, "resistivity_times_mean_free_path_along_best_axis_1e-16_ohm_m2": 23.1, "resistivity_times_mean_free_path_along_worst_axis_1e-16_ohm_m2": 30.0}, "ground_state": {"method": "r²SCAN", "program": "dft", "energy_above_hull_meV_per_atom": 30, "magnetic_order": "none"}, "notes_on_the_results": {"notes": ["The plasma frequency is 3.16 eV in the ab plane and 3.66 along c, with a root mean square of 3.33. On their own k-mesh, these sums have 0.33 states per eV and atom at the Fermi level.", "The resistivity times λ is 30.0 × 10⁻¹⁶ Ω m² in the ab plane and 23.1 along c, with a harmonic mean of 27.3."]}, "run_times": {"this_property": ["r²SCAN single point with band energies, 12 runs (19 atoms, 108 k-points): from 12 s (bands at 144 k-points) to 1.9 min (bands at 1,446 k-points) on 16 vCPUs, summing to 8.4 min.", "BoltzTraP2, band interpolation and Boltzmann transport, 6 runs (19 atoms, 6 bands): from 2 s (26 irreducible k-points) to 51 s (2,891 irreducible k-points) on 4 vCPUs (AMD EPYC), summing to 70 s.", "Together these used 2.3 vCPU-hours."]}}